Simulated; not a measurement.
{"formula": "CaZrO3", "space_group": "Pnma", "property": "Bader charges", "method": {"name": "r²SCAN, with Bader's analysis of the density", "program": "our DFT code", "known_error": "In our tests on over 100 crystals, our DFT code's and VASP's mean charges of an element differed by 0.01 e in the median, and by about 0.3 e at most, in perchlorates, where our DFT code's match a calculation with all the electrons."}, "notes": ["A Bader charge is not an oxidation state: in a salt it's usually smaller, and in an alloy it also counts how the atoms share the space.", "Our own script averages the atoms' charges, and gives any maximum of the density on a bond between two like atoms of a non-metal or metalloid to those atoms.", "The remaining notes are on the crystal's structure and ground state.", "A crystal with this formula and space group has been made, but this one began from another, predicted structure, and needn't have the same arrangement of atoms.", "The gap in r²SCAN is typically 20 to 30% too narrow, by our tests."], "caution": "The crystal's structure or ground state is in some doubt; see the notes after the results.", "values": {"mean_charges_e": {"Ca": 1.57, "Zr": 2.61, "O": -1.39}, "mean_basin_volumes_Å3": {"Ca": 11.2, "Zr": 10.0, "O": 13.0}}, "structure": {"cell": {"a": 5.883, "b": 3.258, "c": 12.562}, "sites": [["Ca", "4c", 0.1551, 0.25, 0.204], ["Zr", "4c", 0.2581, 0.25, 0.9523], ["O", "4c", 0.0226, 0.25, 0.4089], ["O", "4c", 0.1565, 0.25, 0.7975], ["O", "4c", 0.3666, 0.25, 0.5483]], "relaxed_in": "r²SCAN", "starting_structure": "a calculated one from the Alexandria database"}, "ground_state": {"method": "r²SCAN", "program": "our DFT code", "energy_above_hull_meV_per_atom": 59, "magnetic_order": "none"}, "notes_on_the_results": {"notes": ["The remaining notes are on the crystal's structure and ground state.", "The crystal lies 59 meV per atom above another structure of this formula, a measured one (COD 1532747) in space group Pnma too but with its atoms arranged differently."]}, "run_times": {"this_property": ["Our DFT code, r²SCAN single point with Bader charges (20 atoms, 160 k-points): 39 s on 4 vCPUs (Intel Xeon)."]}}